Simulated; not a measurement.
{"formula": "Ta6PtGa", "space_group": "Pm-3", "property": "plasma frequency and Fermi velocity", "method": {"name": "r²SCAN", "program": "The DFT code and BoltzTraP2 26.3.1", "known_error": "In our tests on 28 metals, its plasma frequencies missed the measured ones by 13% in the median and were mostly too high, most of all in the magnets Fe and FeSn, at 1.7 and 2.6 times the measured."}, "notes": ["BoltzTraP2 interpolated the bands from 589 irreducible k-points. The sums over the Fermi surface are at 300 K, without spin–orbit coupling. The plasma frequency is Drude's, unscreened. All electrons are taken to have one mean free path λ, which isn't calculated. Correlations that make electrons heavier are left out."], "structure": {"cell": {"a": 5.163}, "sites": [["Ta", "6f", 0.2483, 0, 0.5], ["Pt", "1a", 0, 0, 0], ["Ga", "1b", 0.5, 0.5, 0.5]], "relaxed_in": "r²SCAN", "starting_structure": "a calculated one, made by putting other elements into a structure from the Materials Project or the Crystallography Open Database and relaxing it with the learned potential PET-OMat"}, "values": {"plasma_frequency_eV": 3.51, "rms_fermi_velocity_1e5_m_per_s": 2.69, "resistivity_times_mean_free_path_1e-16_ohm_m2": 12.9}, "ground_state": {"method": "r²SCAN", "program": "dft", "energy_above_hull_meV_per_atom": 67, "magnetic_order": "none"}, "notes_on_the_results": {"notes": ["On their own k-mesh, these sums have 1.13 states per eV and atom at the Fermi level."]}, "run_times": {"this_property": ["r²SCAN single point with band energies, 2 runs (8 atoms, 432 k-points): 12 s (bands at 45 k-points) and 13 s (bands at 90 k-points) on 4 vCPUs (AMD EPYC).", "r²SCAN single point with band energies, 5 runs (8 atoms, 432 k-points): from 10 s (bands at 238 k-points) to 13 s (bands at 589 k-points) on 16 vCPUs (AMD EPYC), summing to 60 s.", "BoltzTraP2, band interpolation and Boltzmann transport, 4 runs (8 atoms, 6 bands): from 4 s (45 irreducible k-points) to 5 s (589 irreducible k-points) on 4 vCPUs (AMD EPYC), summing to 18 s.", "Together these used 19 vCPU-minutes."]}}